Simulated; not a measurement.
{"molecule": "Fe(acac)", "what": "The cross section and rate for the ionisation of (acetylacetonato)iron by electrons, with its polarisability, in the gas", "formula": "C5H7FeO2", "ligands": {"acac": "acetylacetonato"}, "about": "Each species is calculated as one molecule in vacuum, in its lowest form found. Molecules are chosen to fill series, and some have never been made.", "series": ["The ions of M(acac), in the gas", "The ions of FeX, in the gas", "The ions of Fe(acac)ₙ, in the gas"], "method": {"structure": "The lowest form found of the neutral, a sextet, from starts that the learned potential OrbMol-v2 proposed. It was relaxed in ωB97X-D3(BJ), in PySCF.", "cross_section": "The binary-encounter-Bethe (BEB) model of Kim and Rudd (Phys. Rev. A 50, 3954), a formula with no fitted constant, on the binding and kinetic energies of Hartree–Fock orbitals from PySCF 2.15.1. Those are in def2-TZVP. The level with the largest share (99%) of the orbital that ωB97X-D3(BJ)'s ion lacks is moved to ωB97M-V's vertical ionisation energy, as is any that lies above that, and the others keep Hartree–Fock's energies, which are often too deep. The rates depend strongly on those levels, so they're rougher than the peak. It's the total over all the ions that a collision gives, but leaves out excitation followed by autoionisation. Orbitals of like energies are listed together. Atoms beyond Ne have that basis uncontracted, and SBKJC core potentials, after Huo and Kim (Chem. Phys. Lett. 319, 576). Ionisation from those cores is left out.", "on_G₀W₀'s_levels": "The same sum, on ωB97X-D3(BJ)'s orbitals in that basis, with their binding energies from PySCF's G₀W₀ (density-fitted, by analytic continuation), and with no level moved. Each estimates a band of the photoelectron spectrum, without spin–orbit coupling, though beyond about 20 eV a real band often breaks up into satellites. Levels that DFT puts deeper than 40 eV only keep DFT's energies, and are marked so. A level's make-up is Löwdin's, in the free atoms' orbitals. Each spin has levels of its own, which only roughly stand for the ion's multiplets.", "dipole_and_polarisability": "ωB97M-V without its VV10 term, in PySCF, with all electrons in x2c-TZVPPall and diffuse functions. The polarisability is the electronic part alone, from the dipole in small static fields."}, "checks_against_measurements": ["On 1 measured peak cross section of a transition metal's compound, BEB on Hartree–Fock's levels is off by 0.30 Å² (2.0%), but that is too few to judge. BEB on G₀W₀'s levels is off by 9.7%.", "The rates, and the cross sections away from the peak, aren't checked.", "On 23 measured first photoelectron bands of transition metals' compounds (mostly closed shells), G₀W₀ is off by a mean of 0.25 eV (2.6%) and at most 0.7 eV, which passes the limit of 5% that was set beforehand. Their deeper levels aren't checked.", "On 16 measured polarisabilities (of hydrides, halides, three metallocenes and OsO4), ωB97M-V is off by a mean of 0.31 Å³ (3.6%), which passes the limit of 6% that was set beforehand, as do its trends. It had no case like this one, so this counts as unchecked."], "doubts": ["Some of these results are doubtful; see the notes after them."], "vertical_ionisation_energy_eV": {"ωB97M-V": 6.42, "PBE0-D3(BJ)": 6.54, "r²SCAN-D4": 6.56, "B2GP-PLYP-D3(BJ)": 6.59, "CCSD(T)": 6.66}, "Hartree–Fock_orbitals_[binding_eV,kinetic_eV,electrons]": [[6.7, 14.5, 1, "moved to the ionisation energy"], [9.4, 37.5, 2], [11.4, 71.4, 1], [11.5, 169.4, 1], [11.8, 60.3, 1], [13.2, 61.2, 2], [13.8, 48.5, 1], [13.8, 56.1, 1], [14.4, 39.0, 1], [14.4, 44.5, 1], [14.8, 42.0, 1], [14.9, 33.6, 1], [15.2, 87.5, 1], [15.5, 31.7, 2], [15.6, 42.5, 1], [16.2, 37.3, 1], [16.3, 30.0, 1], [16.4, 141.3, 1], [16.6, 46.4, 3], [16.8, 31.3, 1], [17.1, 123.5, 1], [17.8, 101.0, 1], [17.8, 184.8, 1], [18.2, 36.7, 1], [18.2, 179.3, 1], [18.6, 49.9, 1], [19.0, 130.9, 1], [20.0, 104.5, 1], [20.4, 55.5, 2], [22.0, 47.0, 1], [22.2, 54.1, 1], [26.2, 37.7, 2], [27.7, 40.4, 2], [29.1, 44.8, 2], [37.5, 70.1, 4], [67.5, 102.9, 2], [69.0, 102.4, 1], [80.3, 105.2, 2], [82.0, 106.0, 1], [109.5, 55.8, 1], [120.4, 56.9, 1], [306.8, 435.9, 10], [559.1, 794.4, 4]], "BEB_cross_section_Å²": {"8 eV": 0.486, "10 eV": 1.12, "12 eV": 1.85, "15 eV": 3.06, "20 eV": 6.0, "30 eV": 10.9, "50 eV": 15.3, "70 eV": 16.5, "100 eV": 16.5, "200 eV": 13.7, "500 eV": 8.47, "1000 eV": 5.26}, "its_peak": {"eV": 82, "Å²": 16.6}, "BEB_rate_coefficient_for_Maxwellian_electrons_m³_per_s": {"kT = 2 eV": {"value": 1.3e-15, "with_the_methods'_highest_and_lowest_ionisation_energies": [1.1e-15, 1.3e-15]}, "kT = 3 eV": {"value": 6e-15, "with_the_methods'_highest_and_lowest_ionisation_energies": [5.5e-15, 6e-15]}, "kT = 5 eV": {"value": 2.7e-14, "with_the_methods'_highest_and_lowest_ionisation_energies": [2.6e-14, 2.7e-14]}, "kT = 10 eV": {"value": 1.2e-13, "with_the_methods'_highest_and_lowest_ionisation_energies": [1.1e-13, 1.2e-13]}}, "on_G₀W₀'s_levels": {"G₀W₀_levels_[binding_eV,kinetic_eV,electrons,make-up]": [[6.7, 18.3, 1, "75% Fe 4s"], [8.7, 173.3, 1, "93% Fe 3d"], [9.1, 43.4, 2, "60% C 2p, 34% O 2p"], [9.7, 90.7, 1, "63% O 2p, 20% C 2p"], [10.3, 66.2, 1, "63% O 2p, 27% C 2p"], [11.3, 87.3, 1, "59% O 2p"], [11.5, 59.7, 1, "69% O 2p"], [11.8, 179.3, 1, "85% Fe 3d"], [12.1, 118.3, 1, "41% Fe 3d, 35% O 2p"], [12.6, 49.4, 1, "58% O 2p, 28% C 2p"], [12.8, 122.5, 2, "47% Fe 3d, 29% C 2p"], [13.3, 38.9, 1, "43% C 2p, 33% O 2p"], [13.5, 126.0, 1, "57% Fe 3d, 20% O 2p"], [13.7, 160.9, 1, "77% Fe 3d"], [13.8, 111.2, 1, "49% Fe 3d, 22% C 2p"], [13.9, 35.7, 1, "58% C 2p, 30% H 1s"], [14.1, 72.2, 1, "38% C 2p, 24% H 1s"], [14.3, 42.4, 1, "47% C 2p, 23% O 2p"], [14.5, 32.5, 1, "56% C 2p, 33% H 1s"], [14.5, 54.2, 1, "44% C 2p, 20% H 1s"], [14.6, 37.4, 1, "54% C 2p, 33% H 1s"], [14.9, 45.5, 2, "53% C 2p, 32% O 2p"], [15.2, 30.6, 1, "58% C 2p, 23% H 1s"], [15.4, 33.2, 2, "58% C 2p, 20% O 2p"], [15.6, 36.2, 1, "57% C 2p, 24% O 2p"], [16.5, 35.7, 1, "56% C 2p"], [16.5, 40.1, 1, "52% C 2p, 20% O 2p"], [16.7, 51.3, 1, "43% O 2p, 38% C 2p"], [17.1, 64.3, 1, "39% O 2p, 36% C 2p"], [18.1, 54.3, 2, "45% O 2p"], [19.6, 48.4, 2, "38% C 2p, 27% C 2s"], [22.9, 38.7, 2, "44% C 2s, 30% C 2p"], [24.2, 41.4, 2, "48% C 2s, 22% C 2p"], [24.9, 45.9, 2, "54% C 2s, 22% C 2p"], [31.8, 70.6, 4, "58% O 2s"], [61.5, 102.8, 3, "100% Fe 3p", "DFT's"], [66.8, 104.6, 2, "100% Fe 3p", "DFT's"], [68.1, 105.2, 1, "100% Fe 3p", "DFT's"], [97.1, 55.7, 1, "100% Fe 3s", "DFT's"], [102.4, 56.5, 1, "100% Fe 3s", "DFT's"], [280.7, 435.5, 10, "99% C 1s", "DFT's"], [523.0, 793.8, 4, "100% O 1s", "DFT's"]], "BEB_cross_section_Å²": {"8 eV": 0.33, "10 eV": 0.96, "12 eV": 1.83, "15 eV": 3.46, "20 eV": 7.23, "30 eV": 12.9, "50 eV": 17.8, "70 eV": 19.1, "100 eV": 19.0, "200 eV": 15.8, "500 eV": 9.76, "1000 eV": 6.06}, "its_peak": {"eV": 82, "Å²": 19.3}, "BEB_rate_coefficient_for_Maxwellian_electrons_m³_per_s": {"kT = 2 eV": 1.2e-15, "kT = 3 eV": 6.1e-15, "kT = 5 eV": 3e-14, "kT = 10 eV": 1.4e-13}, "agreement": "Its first level, at 6.67 eV, is 4% above ωB97M-V's vertical ionisation energy. Its peak is 16% above that on Hartree–Fock's levels, and its rate at kT = 3 eV is 2% above theirs."}, "in_ωB97M-V": {"dipole_moment_D": 3.69, "mean_polarisability_Å³": 17.3}, "atoms_in_ωB97X-D3(BJ)_Å": "Fe 0.000 0.000 0.000; C 1.437 -2.756 2.969; C 1.445 -1.940 1.701; O 0.412 -1.217 1.507; C 2.544 -2.012 0.827; C 2.636 -1.286 -0.373; C 3.856 -1.431 -1.248; O 1.743 -0.485 -0.806; H 1.333 -2.076 3.828; H 2.345 -3.362 3.086; H 0.552 -3.411 2.965; H 3.372 -2.668 1.096; H 4.319 -0.440 -1.379; H 3.540 -1.776 -2.244; H 4.593 -2.130 -0.832", "notes_on_the_results": {"doubts": ["The methods disagree on the spin of Fe(acac): the quartet is lower in ωB97M-V, by up to 0.03 eV. The relaxed Fe(acac) is taken as the sextet in every method."]}, "run_times": ["ωB97X-D3(BJ) relaxations of a neutral species, with its vibrations, and its single points in four functionals and with spin–orbit coupling, and its ions at that structure, its Hartree–Fock orbitals and its dipole in small fields, in PySCF (15 atoms): 1,910 s on 8 vCPUs (AMD EPYC).", "ωB97X-D3(BJ) single points of a neutral and its cation, with the neutral's Hartree–Fock orbitals and G0W0 levels, in PySCF (15 atoms): 561 s on 8 vCPUs (AMD EPYC)."]}